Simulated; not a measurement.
{"formula": "CoIrAl2", "space_group": "P4/mmm", "property": "magnetic ground state among collinear orders", "method": {"name": "r²SCAN", "program": "dft", "known_error": "On metals of V to Ni other than oxides and halides in our tests, it told rightly whether a magnet has a net moment or is an antiferromagnet in 82 of 96, made strong magnets' net moments 14% too large on average, and gave moments to 13 of 22 that have no magnetic order. Its competing phases and elements may have used any of our builds. Put on one zero, their energies agreed within 0.13 meV per atom in nine of ten, but about one magnetic run in fifty ended in another state."}, "notes": ["The moments are spins alone, and a site's is that within a sphere whose radius is about 0.4 of its atom's shortest bond.", "The values with spin–orbit coupling rest on a further run, with no atom moved and the spins started along c. All the others leave it out.", "r²SCAN puts the magnetic metals Cr, Fe and Co too low in energy beside many of their compounds, so one that has been made can seem unstable, most of all where that element is among its competing phases.", "Plain r²SCAN's moments in the antiferromagnetic metals that we tested were about right where the measured ones are large, but 1 to 2 μB too high where those are about 2 μB or less. Plain r²SCAN also gives moments, small or large, to many metals that have no magnetic order."], "caution": "Some of these results are doubtful; see the notes after them.", "values": {"magnetic_order": "antiferromagnetic", "kind_of_order_is_decided_in_this_method": false, "net_moment_μB_per_formula_unit": 0.0, "site_moments_μB": {"Co": [0.66, -0.66]}, "with_spin_orbit": {"sizes_of_spin_moments_μB": {"Co": 0.62}}, "without_it_on_the_same_k_points": {"sizes_of_spin_moments_μB": {"Co": 0.62}}, "list_of_orders": [{"order": "parallel spins", "energy_meV_per_magnetic_atom": 0}, {"order": "the ground state's order (spins opposed in none of the Co–Co pairs at 2.93 Å, none at 4.14 Å and all at 5.79 Å)", "energy_meV_per_magnetic_atom": 0.7}, {"order": "spins opposed in half of the Co–Co pairs at 2.93 Å, all at 4.14 Å and none at 5.79 Å", "energy_meV_per_magnetic_atom": 25}, {"order": "spins opposed in 1/4 of the Co–Co pairs at 2.93 Å, half at 4.14 Å and none at 5.79 Å", "energy_meV_per_magnetic_atom": 25}, {"order": "spins opposed in all of the Co–Co pairs at 2.93 Å, none at 4.14 Å and none at 5.79 Å (0.4 μB on Co)", "energy_meV_per_magnetic_atom": 60}]}, "structure": {"cell": {"a": 2.932, "c": 5.785}, "sites": [["Co", "1a", 0, 0, 0], ["Ir", "1b", 0, 0, 0.5], ["Al", "2h", 0.5, 0.5, 0.2345]], "relaxed_in": "r²SCAN", "starting_structure": "a calculated one from the Open Quantum Materials Database"}, "ground_state": {"method": "r²SCAN", "program": "dft", "energy_above_hull_meV_per_atom": 20}, "notes_on_the_results": {"notes": ["By their coarse meshes of k-points, the list's energies can be several meV off.", "The crystal lies 20 meV per atom above another structure of this formula, one from the Materials Project in space group Fm-3m.", "The magnetic order is undecided, since the lowest states are too close to rank with confidence. One of them has a net moment of 0.4 μB per formula unit, and the values are for another. Spins are parallel out to 4.15 Å, and opposed in all of the Co–Co pairs at 5.78 Å and in none at 5.86 Å. The spins form alternating (001) layers, 5.8 Å apart.", "This is the lowest state found from nine collinear starts. The list's distances and energies, per Co, are from rougher runs with fewer k-points, on the structure relaxed from parallel spins. With the two compared states relaxed and with the full k-points, this state lies 1.6 meV per Co below parallel spins. The list leaves out further states, from +32 up."]}}